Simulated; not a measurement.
{"formula": "Na4Fe2(PO4)3", "space_group": "R-3c", "property": "relaxed structure and formation energy", "method": {"name": "r²SCAN+U (U = 2.5 eV on Fe)", "program": "dft", "known_error": "On oxides and halides with a U in our tests, it missed measured formation enthalpies by 0.03 eV per atom and volumes by 1% on average. Its competing phases and elements may have used any of our builds. Put on one zero, their energies agreed within 0.13 meV per atom in nine of ten, but about one magnetic run in fifty ended in another state."}, "notes": ["A learned potential took the relaxation's first steps, and DFT finished it. No distortion of lower symmetry was looked for, except any that an order of spins or orbitals brings, so the crystal may be unstable against one.", "The hull is built from a list of measured and predicted phases of these elements, in the same method. Most of those were relaxed by a learned potential and then loosely by DFT, which in a few left the potential's cell as it was.", "The energies of the metals with a U, and of O₂, F₂ and Cl₂, each have a shift that is fitted to measured formation enthalpies.", "A label such as Na1 counts that element's sites, in the structure's order.", "The formation energy is relative to bcc Na, Fe's fitted energy, black P (measured enthalpies usually start from red P or else from white P, which lies higher) and O₂'s fitted energy.", "Our list of phases has no other structure of this formula, so none was compared.", "In our tests on oxides, the gap in r²SCAN with a U missed measured ones by 0.5 eV on average, and was about as often too wide as too narrow.", "r²SCAN+U can choose the wrong magnetic order, or give one to a crystal that really has none."], "caution": "Some of these results are doubtful; see the notes after them.", "structure": {"cell": {"a": 8.972, "c": 21.062}, "sites": [["Na", "6b", 0, 0, 0], ["Na", "18e", 0.3647, 0, 0.25], ["Fe", "12c", 0, 0, 0.1489], ["P", "18e", 0.7011, 0, 0.25], ["O", "36f", 0.0101, 0.2061, 0.6903], ["O", "36f", 0.016, 0.1873, 0.4172]], "relaxed_in": "r²SCAN+U (U = 2.5 eV on Fe)", "before_relaxation": {"source": "a measured one from the Crystallography Open Database", "space_group": "R-3c", "cell": {"a": 8.954, "c": 21.28}, "sites": [["Na", "6b", 0, 0, 0], ["Na", "18e", 0.3612, 0, 0.25], ["Fe", "12c", 0, 0, 0.1493], ["P", "18e", 0.7006, 0, 0.25], ["O", "36f", 0.0116, 0.2066, 0.6913], ["O", "36f", 0.0152, 0.1869, 0.4162]]}}, "values": {"formation_energy_eV_per_atom": -2.354, "energy_above_hull_meV_per_atom": 14, "band_gap_eV": 0.19, "gap_is_direct": true, "least_direct_gap_eV": 0.19, "density_g_per_cm3": 3.32, "volume_Å3_per_atom": 11.65, "magnetic_order": "antiferromagnetic", "kind_of_order_is_decided_in_this_method": true, "net_moment_μB_per_formula_unit": 0.0, "dimensions_of_bonding": 3, "is_polar": false, "nearest_neighbours_Å": {"P–O": 1.54, "Fe–O": 2.01, "Na–O": 2.38}, "neighbours": {"Na1": "6 O at 2.38 Å", "Na2": "8 O (6 at 2.47 to 2.50 and 2 at 3.03 Å) [2 more O at 3.18 Å]", "Fe": "6 O (3 at 2.01 and 3 at 2.13 Å) [FeO₆ octahedron, angles 82 to 102°]", "P": "4 O at 1.54 Å", "O1": "1 P at 1.54 Å, 1 Fe at 2.01 Å (P–O–Fe 150°) and 2 Na at 2.49 and 3.03 Å", "O2": "1 P at 1.54 Å, 1 Fe at 2.13 Å and 3 Na (1 at 2.38, 1 at 2.47 and 1 at 2.50 Å)"}, "shortest_distances_of_other_pairs_Å": {"Na–P": 3.02, "Na–Fe": 3.14, "Na–Na": 3.36}, "lowest_mixture_of_other_formulas": [{"formula": "Na3Fe(PO4)2", "space_group": "C2/c", "share_of_atoms": 0.667, "formation_energy_eV_per_atom": -2.396, "structure_is_from": "the Materials Project"}, {"formula": "NaFePO4", "space_group": "Pnma", "share_of_atoms": 0.333, "formation_energy_eV_per_atom": -2.311, "structure_is_from": "the Materials Project"}], "energy_above_that_mixture_meV_per_atom": 14}, "measured": ["Measured at an unlisted temperature: a = 8.954 Å and c = 21.280 Å (Hatert, Acta Crystallographica E, 2009; COD 2221444). The relaxed volume is 0.6% smaller. In the measured cell, the relaxed fractional coordinates put every atom within 0.04 Å of its measured place.", "Measured: volume 11.73 Å³/atom (293 K, diffraction)."], "notes_on_the_results": {"notes": ["Through its 6 O, Na1 shares faces with 2 Fe, edges with 6 Na, and corners with 6 P. Through its 8 O, Na2 shares faces with 2 Fe, edges with 2 Na and 3 P, and corners with 8 Na, 2 Fe and 2 P. Through its 6 O, Fe shares faces with 4 Na, and corners with 3 Na and 6 P. Through its 4 O, P shares edges with 3 Na, and corners with 4 Na and 4 Fe.", "The relaxed crystal is itself among the listed phases, one from the Materials Project, and the Materials Project or the COD lists a sample in its space group.", "Occupations of the d shells' natural orbitals, out of 1 for each spin, with U = 2.5 eV on Fe: Fe, majority 1.00 × 3, 0.99 × 2 and minority 0.54, 0.14 × 2, 0.06 × 2.", "The electrons with a U may settle in several states, and this is the lowest that a search found in this cell.", "The band gap is direct, at the zone-boundary point k = (0, 0, 1.5). Here k is in the reciprocal axes of the conventional cell."]}, "run_times": {"relaxation_and_ground_state": ["The learned potential PET-OMat, first guess at the structure, which DFT may not use (42 atoms): 10 s on 4 vCPUs (AMD EPYC).", "r²SCAN+U single point, 18 runs (spin-polarised): from 10 s (42 atoms, 3×3×3 k-mesh) to 61 s (84 atoms, 32 k-points, light settings) on 16 vCPUs (AMD EPYC), summing to 8.1 min.", "r²SCAN+U single point, 2 runs (42 atoms, 16 k-points, spin-polarised, light settings): 23 to 27 s each on 4 vCPUs (AMD EPYC).", "r²SCAN+U search for the lowest filling of the orbitals, 2 runs (42 atoms, 9 k-points, spin-polarised, light settings): 34 s to 7.3 min each on 4 vCPUs (AMD EPYC).", "r²SCAN+U relaxation (42 atoms, 50 k-points, spin-polarised, 7 steps): 31 s on 16 vCPUs (AMD EPYC).", "r²SCAN+U single point (42 atoms, 50 k-points, light settings): 35 s on 4 vCPUs (AMD EPYC).", "r²SCAN+U single point with band energies, 2 runs (42 atoms, 108 k-points, spin-polarised): 39 s (bands at 3 k-points) and 75 s (bands at 33 k-points) on 16 vCPUs (AMD EPYC).", "Together these used 3.4 vCPU-hours."]}}